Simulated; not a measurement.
{"formula": "C11H18Cl3N2NbO2", "space_group": "P-1", "property": "spin–orbit splittings at the band edges", "method": {"name": "r²SCAN with spin–orbit coupling", "program": "dft", "known_error": "In our tests on 11 semiconductors with no atom heavier than tellurium, r²SCAN's split-off energies were typically 5% under the measured ones (in Carrier and Wei, arXiv:cond-mat/0403409), while its gaps are usually too narrow, and its spin splittings have had only one test against measurement (Sakano et al., arXiv:1205.3005)."}, "notes": ["The bands, and so the gap, were made self-consistent with spin–orbit coupling, with no atom moved.", "The crystal has an inversion, which with time reversal keeps every level twofold, so no band's spins are split.", "Coordinates of k are in the reciprocal axes of the conventional cell."], "caution": "The crystal's structure or ground state is in some doubt; see the notes after the results.", "values": {"r²SCAN_gap_without_the_coupling_eV": 1.46, "r²SCAN_gap_with_the_coupling_eV": 1.46, "valence_top_at": "near k = (0.04, 0.51, 0.31)", "conduction_bottom_at": "zone-boundary point k = (0.5, 0, 0)", "valence_spin_splitting_meV": 0, "valence_spin_splitting_coefficient_α_eV_Å": 0, "conduction_spin_splitting_meV": 0, "conduction_spin_splitting_coefficient_α_eV_Å": 0}, "structure": {"cell": {"a": 7.463, "b": 10.378, "c": 11.17, "alpha": 65.11, "beta": 80.12, "gamma": 84.08}, "sites": [["N", "2i", 0.0749, 0.2308, 0.4193], ["N", "2i", 0.1612, 0.2159, 0.3129], ["H", "2i", 0.0355, 0.9444, 0.4094], ["H", "2i", 0.0647, 0.4711, 0.2004], ["H", "2i", 0.1232, 0.1533, 0.6178], ["H", "2i", 0.1278, 0.3157, 0.8166], ["H", "2i", 0.1617, 0.7392, 0.3864], ["H", "2i", 0.2012, 0.0423, 0.5329], ["H", "2i", 0.1803, 0.6917, 0.8568], ["H", "2i", 0.1791, 0.7899, 0.0288], ["H", "2i", 0.2494, 0.8721, 0.7846], ["H", "2i", 0.329, 0.637, 0.0524], ["H", "2i", 0.343, 0.3143, 0.6205], ["H", "2i", 0.3564, 0.5289, 0.4059], ["H", "2i", 0.3542, 0.6155, 0.7019], ["H", "2i", 0.3598, 0.8484, 0.1522], ["H", "2i", 0.3949, 0.8006, 0.6007], ["H", "2i", 0.406, 0.1172, 0.9104], ["H", "2i", 0.4179, 0.3244, 0.3619], ["H", "2i", 0.4787, 0.2964, 0.8356], ["Nb", "2i", 0.3072, 0.186, 0.1828], ["C", "2i", 0.0255, 0.5274, 0.7131], ["C", "2i", 0.0338, 0.6477, 0.5917], ["C", "2i", 0.0906, 0.1131, 0.5485], ["C", "2i", 0.1351, 0.4081, 0.722], ["C", "2i", 0.1528, 0.6467, 0.4805], ["C", "2i", 0.2554, 0.407, 0.6124], ["C", "2i", 0.2627, 0.5271, 0.4922], ["C", "2i", 0.2832, 0.7628, 0.8504], ["C", "2i", 0.3024, 0.7482, 0.9869], ["C", "2i", 0.4453, 0.702, 0.6752], ["C", "2i", 0.4839, 0.8143, 0.1048], ["O", "2i", 0.4546, 0.8297, 0.9752], ["O", "2i", 0.4575, 0.7215, 0.794], ["Cl", "2i", 0.1147, 0.0617, 0.1178], ["Cl", "2i", 0.2574, 0.4091, 0.0028], ["Cl", "2i", 0.4461, 0.9663, 0.3286]], "relaxed_in": "r²SCAN+rVV10", "starting_structure": "a measured one from the Crystallography Open Database"}, "ground_state": {"method": "r²SCAN+rVV10", "program": "dft", "energy_above_hull_meV_per_atom": 244, "magnetic_order": "none"}, "notes_on_the_results": {"notes": ["Without the coupling, neither edge is a threefold level that lies clear of the other bands, so no split-off energy is given.", "The remaining notes are on the crystal's structure and ground state.", "In our tests on crystals of molecules, so narrow a gap in r²SCAN+rVV10 was typically 25 to 40% narrower than HSE06's."]}, "run_times": {"this_property": ["r²SCAN single point, 2 runs (74 atoms): 23 s (12 k-points) and 38 s (60 k-points) on 16 vCPUs (Intel Xeon).", "r²SCAN single point with band energies, 2 runs (74 atoms, 12 k-points): 25 s (bands at 31 k-points) and 45 s (bands at 84 k-points) on 16 vCPUs (Intel Xeon).", "r²SCAN+SOC single point with band energies (74 atoms, 12 k-points, with a search for the band edges over many further k-points): 66 s on 16 vCPUs (Intel Xeon).", "Together these used 53 vCPU-minutes."]}}